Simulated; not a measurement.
{"formula": "La3CuGeSe7", "space_group": "P6_3", "property": "point defect", "of": {"defect": "F on Se's site", "site": ["Se", "6c", 0.1006, 0.5797, 0.2644]}, "method": {"name": "HSE06 supercell at one k-point, with the atoms held where r²SCAN+rVV10 left them after a search in PBEsol, and corrected for its size", "program": "VASP 6.6.1, with our DFT code for the band gap and the permittivities, and pydefect 0.10.1 for the correction"}, "notes": ["Only the nearest neighbours are listed, so longer bonds may be left out.", "The remaining notes are on the crystal's structure and ground state.", "r²SCAN+rVV10 puts Cu's and Ag's filled d levels too high, so such a compound's gap is typically 0.6 to 1.1 eV too narrow, and can close."], "caution": "Some of these results are doubtful; see the notes after them.", "values": {"host_band_gap_eV": 2.15, "stable_charges": [1, -1], "transition_levels": [{"charges": "+1/-1", "above_valence_band_eV": 1.21, "below_conduction_band_eV": 0.94}]}, "structure": {"cell": {"a": 10.718, "c": 6.154}, "sites": [["La", "6c", 0.1306, 0.3562, 0], ["Cu", "2a", 0, 0, 0.0274], ["Ge", "2b", "1/3", "2/3", 0.4147], ["Se", "2b", "1/3", "2/3", 0.7924], ["Se", "6c", 0.0926, 0.2524, 0.5165], ["Se", "6c", 0.1006, 0.5797, 0.2644]], "relaxed_in": "r²SCAN+rVV10", "starting_structure": "a measured one from the Crystallography Open Database"}, "ground_state": {"method": "r²SCAN+rVV10", "program": "our DFT code", "energy_above_hull_meV_per_atom": 0, "magnetic_order": "none"}, "notes_on_the_results": {"notes": ["Charges from +1 to −1 were calculated, in a supercell of 48 atoms whose images lie 10.7 Å apart. There, at one mean-value k-point, away from Γ, VASP relaxed twelve defect structures with PBEsol, and then, with r²SCAN+rVV10, the best at each charge that the defect held. A relaxation stops, often at its first step in the second functional, once it is predicted to gain under 4 meV more in the first or 8 meV in the second, and that gain is counted. One that runs out of steps may have up to 50 meV left. The size correction (after Kumagai and Oba) uses a static permittivity of 15.0 to 16.9 by axis. Of three sites it is on the one that is lowest at a charge of +1, by 0.27 and 0.36 eV in PBEsol. Its other charges were started only there, and on another site its levels may differ.", "VASP then ran HSE06 on four of the defect's structures and on the perfect cell, with the atoms held. Those are the states that were stable in r²SCAN or might become so, and the hybrid hasn't tested any other charge. The valence-band top is the perfect cell's highest level, moved by r²SCAN's step from its k-point to the true top, and the gap of 2.1 eV is HSE06's by our DFT code.", "As the Fermi level rises through the gap, the defect's charge goes from +1 to −1. (+1/−1) lies 1.21 eV above the valence-band top and 0.94 eV below the conduction-band bottom. It takes more than one electron at once (negative U), and there the charge 0 lies 0.40 eV higher.", "Counting from the valence-band top, the study from r²SCAN+rVV10's energies, in the same gap, has (+1/−1) at 1.07 eV.", "At a charge of +1, it has 1 Ge at 1.90 Å and 2 La at 2.79 to 3.18 Å, where Se had 1 Ge at 2.37 Å and 3 La at 3.04 to 3.23 Å (of which 1 La is now 4.06 Å away), and lies 0.8 Å off the site. At a charge of −1, it has 2 La at 2.37 to 2.42 Å and 1 Ge at 2.89 Å, where Se had 1 Ge at 2.37 Å and 3 La at 3.04 to 3.23 Å (of which 1 La is now 3.86 Å away), and lies 1.0 Å off the site.", "Much of the conduction-band bottom lies on La, whose 4f levels r²SCAN+rVV10 misplaces, so the defect's levels are less sure than usual."], "on_the_method": {"known_error": "Twenty donors' levels were 0.13 eV from measured ones on average, but the eight deeper than 0.1 eV were 0.3 off and the worst 1.2."}}, "run_times": {"this_property": ["Our DFT code, r²SCAN single point (24 atoms, 36 k-points): 44 s on 4 vCPUs (AMD EPYC).", "Our DFT code, r²SCAN single point (24 atoms, 96 k-points): 24 s on 16 vCPUs (AMD EPYC).", "Our DFT code, r²SCAN single point with band energies, 2 runs (24 atoms, 36 k-points): 26 s (bands at 18 k-points) and 40 s (bands at 38 k-points) on 16 vCPUs (AMD EPYC).", "Our DFT code, HSE06 single point with band energies (24 atoms, 36 k-points, bands at 4 k-points): 9.7 min on 32 vCPUs (AMD EPYC).", "Our DFT code, r²SCAN single point with band energies (24 atoms, 45 k-points, bands at 4 k-points): 46 s on 4 vCPUs (AMD EPYC).", "Our DFT code, r²SCAN DFPT Γ-point phonons, permittivity and Born charges with their ground state (24 atoms, 45 k-points, further k-points of its own for the field's response): 3.2 min on 16 vCPUs (AMD EPYC).", "pydefect, finite-size charge corrections, 16 runs: 2 to 3 s each on 4 vCPUs, summing to 40 s.", "Its runs, timed or not, include those on the perfect crystal, and the semilocal search for the defect's structures."]}}